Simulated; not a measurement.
{"formula": "K2NaMnO4", "space_group": "Fddd", "property": "surface energy and band edges", "of": {"face": "(1 0 1)", "termination": "K, with Na at 1.43 Å beneath it as cut"}, "method": {"name": "r²SCAN+U (U = 1.7 eV on Mn) on a slab", "program": "dft", "known_error": "Magnets with a gap are untested, and on ten faces of other crystals ionisation energies were on average 0.8 eV too low in r²SCAN and 0.4 eV off in HSE06, and up to 1.7 and 1.1 too low. No slab in those tests had a U."}, "notes": ["The slab was started in the crystal's magnetic order, and no other was tried at the face.", "The moments are sizes, for each element's outermost atoms, however deep those lie. Each is within a sphere whose radius is about 0.4 of its atom's shortest bond, so a change in that bond at the face changes the value by that alone.", "The cut isn't flat, but goes round some atoms.", "The cut breaks 24.9 K–O (2.80 to 3.08 Å) and 7.1 Na–O (2.33 to 2.66 Å) bonds per nm², for the two new faces together.", "In the slab's middle, the orbitals that have a U started from the crystal's own filling. Near its faces they went on from a thinner slab's, which had started from that too. The free atoms were slightly shaken. The outer ions' other fillings weren't searched, and one may lie lower.", "The slab is bare and stoichiometric. A learned potential (PET-OMat) chose its cut and starting positions, from which r²SCAN+U relaxed it, with its middle held. A reconstruction may have been missed.", "The remaining notes are on the crystal's structure and ground state.", "In our tests on oxides, the gap in r²SCAN with a U missed measured ones by 0.5 eV on average, and was about as often too wide as too narrow.", "r²SCAN+U can choose the wrong magnetic order, or give one to a crystal that really has none."], "caution": "The crystal's structure or ground state is in some doubt; see the notes after the results.", "values": {"surface_energy_J_per_m2": 0.41, "ionisation_energy_eV": 2.92, "electron_affinity_eV": 0.51, "tensile_surface_stress_averaged_over_directions_N_per_m": 0.0, "outer_atoms_move_out_from_slab_middle_A": {"K": -0.51}, "moment_within_spheres_of_topmost_atoms_μB": {"Mn": 1.54}, "their_moment_within_spheres_in_the_crystal_μB": {"Mn": 1.54}}, "structure": {"origin_choice": 2, "cell": {"a": 10.355, "b": 11.293, "c": 17.022}, "sites": [["K", "16e", 0.3052, 0.125, 0.125], ["K", "16g", 0.125, 0.125, 0.5148], ["Na", "16g", 0.125, 0.125, 0.283], ["Mn", "16f", 0.125, 0.3819, 0.125], ["O", "32h", 0.0066, 0.03, 0.3811], ["O", "32h", 0.1157, 0.2947, 0.2058]], "relaxed_in": "r²SCAN+U (U = 1.7 eV on Mn)", "starting_structure": "a calculated one from the Materials Project", "slab": {"atoms": 160, "thickness_A": 22.1, "surface_cell": {"a": 9.96, "b": 11.29, "gamma": 90.0}}}, "ground_state": {"method": "r²SCAN+U", "program": "dft", "energy_above_hull_meV_per_atom": 0, "magnetic_order": "antiferromagnetic", "kind_of_order_is_decided_in_this_method": false}, "notes_on_the_results": {"notes": ["A calculation of the band edges in HSE06 failed.", "Another cut of this face gives 0.46 J/m².", "The remaining notes are on the crystal's structure and ground state.", "The magnetic order is undecided, since the lowest states are too close to rank with confidence.", "The gap depends on the order: in r²SCAN+U and on the same k-points, another state, with a net moment of 2.0 μB per formula unit, has a gap that is 0.32 eV narrower."]}, "run_times": {"this_property": ["The learned potential PET-OMat, first guess at the structure, which DFT may not use (32 atoms): 9 s on 4 vCPUs (AMD EPYC).", "The learned potential PET-OMat, screening and relaxations of candidate slabs, 5 runs: from 2.0 min (at most 96 atoms, 1 face) to 15 min (at most 200 atoms, 5 faces) on 16 vCPUs (AMD EPYC), summing to 38 min.", "r²SCAN+U relaxation in a fixed cell, 11 runs (spin-polarised): from 44 s (32 atoms, 3×3×3 k-mesh, 5 steps) to 6.6 min (160 atoms, 4 k-points, cell with vacuum, 6 steps) on 16 vCPUs, summing to 33 min.", "r²SCAN+U single point, 15 runs (spin-polarised): from 13 s (32 atoms, 3×3×3 k-mesh) to 4.4 min (160 atoms, 6 k-points, cell with vacuum) on 16 vCPUs (AMD EPYC), summing to 24 min.", "r²SCAN+U single point with band energies, 5 runs (spin-polarised): from 19 s (32 atoms, 16 k-points, bands at 1 k-point) to 15 min (160 atoms, 6 k-points, bands at 14 k-points, cell with vacuum) on 16 vCPUs, summing to 34 min.", "HSE06 single point (32 atoms, 16 k-points, spin-polarised): 94 s on 16 vCPUs (Intel Xeon).", "HSE06 single point, out of memory, 2 runs (96 atoms, 4 k-points, spin-polarised, cell with vacuum): 14 to 15 s each on 16 vCPUs (AMD EPYC).", "HSE06 single point, unfinished (64 atoms, 4 k-points, spin-polarised, cell with vacuum): 10 h on 16 vCPUs (AMD EPYC).", "HSE06 single point (64 atoms, 4 k-points, spin-polarised, cell with vacuum): 96 min on 32 vCPUs (Intel Xeon).", "Together these used 246 vCPU-hours.", "These runs were for 4 cuts of its faces together."]}}